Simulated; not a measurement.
{"formula": "TlTmTe2", "space_group": "R-3m", "property": "surface energy and band edges", "of": {"face": "(0 0 0 1)", "termination": "half a plane of Tl, with Te at 2.33 Å beneath it as cut"}, "method": {"name": "r²SCAN+rVV10 on a slab, with HSE06 for the band edges that are marked so", "program": "our DFT code", "known_error": "In our tests on ten faces, ionisation energies were on average 0.4 eV off in HSE06 and 0.8 in r²SCAN, and up to 1.1 and 1.7 too low (MgO), and seven faces' affinities 0.3 and 0.4 eV off on average, and up to 0.9 and 1.2; the surface energy is untested."}, "notes": ["The cut leaves half of one plane on each side, and a face that ends in a whole plane can have very different values.", "The cut breaks 18.3 Tl–Te (3.43 Å) bonds per nm², for the two new faces together.", "The band edges leave out the 4f levels of Tm, which may really lie in the gap and set the ionisation energy or the affinity.", "The slab is bare and stoichiometric. A learned potential (PET-OMat) chose its cut and starting positions, from which r²SCAN+rVV10 relaxed it, with its middle held. A reconstruction may have been missed.", "The remaining notes are on the crystal's structure and ground state.", "Tm is calculated as trivalent, with its 4f electrons held in the core, so their moment and levels are left out. Its PAW file is pslibrary's, regenerated with an added f projector that was set by agreement with VASP.", "Tm's empty 4f level may really lie below the conduction band, and narrow the gap.", "Without spin–orbit coupling, a narrow gap in r²SCAN+rVV10 of a compound of Sb, Te, Hg or Tl can be too wide as well as too narrow.", "With spin–orbit coupling a gap in r²SCAN+rVV10 is usually too narrow, so it needn't be nearer the real one than the gap without.", "The ground state's values with spin–orbit coupling are our DFT code's without it, plus the changes that VASP finds in r²SCAN, since our DFT code can't add it with our PAW files that hold 4f electrons in the core."], "caution": "The crystal's structure or ground state is in some doubt; see the notes after the results.", "values": {"surface_energy_J_per_m2": 0.33, "ionisation_energy_eV": 3.24, "electron_affinity_eV": 2.48, "ionisation_energy_hse06_eV": 3.23, "electron_affinity_hse06_eV": 2.26, "gap_at_face_eV": 0.76, "tensile_surface_stress_averaged_over_directions_N_per_m": 0.3, "outer_atoms_move_out_from_slab_middle_A": {"Tl": -0.38}}, "structure": {"cell": {"a": 4.355, "c": 24.28}, "sites": [["Tl", "3a", 0, 0, 0], ["Tm", "3b", 0, 0, 0.5], ["Te", "6c", 0, 0, 0.2373]], "relaxed_in": "r²SCAN+rVV10", "starting_structure": "a calculated one from the Materials Project", "slab": {"atoms": 24, "thickness_A": 24.3, "surface_cell": {"a": 4.36, "b": 7.54, "gamma": 90.0}}}, "ground_state": {"method": "r²SCAN+rVV10", "program": "our DFT code", "energy_above_hull_meV_per_atom": 0, "magnetic_order_without_4f_moments": "none"}, "notes_on_the_results": {"notes": ["The values leave out spin–orbit coupling, which takes the crystal's gap from 0.76 to 0.62 eV, and can move both band edges.", "The remaining notes are on the crystal's structure and ground state.", "The ground state's band edges weren't searched for again with spin–orbit coupling, so its gap with that may be too wide."]}, "run_times": {"this_property": ["The learned potential PET-OMat, first guess at the structure, which DFT may not use (4 atoms): 8 s on 4 vCPUs (AMD EPYC).", "The learned potential PET-OMat, screening and relaxations of candidate slabs, 3 runs (at most 128 atoms): from 22 s (1 face) to 1.7 min (13 faces) on 16 vCPUs, summing to 2.7 min.", "Our DFT code, r²SCAN+rVV10 relaxation in a fixed cell, 6 runs (18 k-points, cell with vacuum): from 21 s (16 atoms, 5 steps) to 37 s (28 atoms, 5 steps) on 16 vCPUs (AMD EPYC), summing to 2.6 min.", "Our DFT code, r²SCAN+rVV10 single point, 6 runs (cell with vacuum): from 12 s to 27 s (both of those: 24 atoms, 28 k-points) on 16 vCPUs (AMD EPYC), summing to 1.7 min.", "Our DFT code, r²SCAN+rVV10 single point, 6 runs: from 14 s (4 atoms, 231 k-points) to 31 s (20 atoms, 8 k-points, cell with vacuum) on 4 vCPUs (AMD EPYC), summing to 2.1 min.", "Our DFT code, r²SCAN+rVV10 single point with band energies, 3 runs (cell with vacuum): from 33 s to 43 s (both of those: 24 atoms, 28 k-points, bands at 26 k-points) on 16 vCPUs (AMD EPYC), summing to 1.9 min.", "Our DFT code, r²SCAN+rVV10 single point with band energies, 2 runs (4 atoms, bands at 1 k-point): 6 s (108 k-points) and 8 s (196 k-points) on 4 vCPUs (AMD EPYC).", "Our DFT code, HSE06 single point with band energies (4 atoms, 108 k-points, bands at 3 k-points): 39 s on 16 vCPUs (AMD EPYC).", "Our DFT code, HSE06 single point, 3 runs (cell with vacuum): from 6.8 min (16 atoms, 8 k-points) to 15 min (20 atoms, 8 k-points) on 16 vCPUs (AMD EPYC), summing to 31 min.", "Together these used 11 vCPU-hours.", "These runs were for 3 cuts of its faces together."]}}